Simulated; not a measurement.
{"formula": "PtAl", "space_group": "P2_13", "property": "relaxed structure and ground state", "method": {"name": "rVV10", "program": "VASP 6.6.1", "in_general": "The crystal is relaxed with density functional theory in VASP, a plane-wave PAW code, using rVV10, a nonlocal van der Waals functional, with spin. DFT starts from a learned potential's guess (PET-MAD or PET-OMat) where that lies near the starting structure, and from the starting structure too where the guess goes far. A few collinear magnetic orders are tried wherever a moment survives, and the relaxation keeps the starting symmetry unless such an order lowers it. All this is at 0 K, for perfectly ordered crystals, without zero-point energy, spin–orbit coupling or a Hubbard U. VASP gives the energies, forces and stresses, and our own optimiser moves the atoms and the cell, with the stress corrected for the finite cutoff."}, "structure": {"cell": {"a": 4.954}, "sites": [["Pt", "4a", 0.0943, 0.0943, 0.0943], ["Al", "4a", 0.406, 0.406, 0.406]], "relaxed_in": "rVV10", "starting_structure": "a calculated one from the Materials Project", "before_relaxation": {"space_group": "P2_13", "cell": {"a": 4.879}, "sites": [["Pt", "4a", 0.0949, 0.0949, 0.0949], ["Al", "4a", 0.406, 0.406, 0.406]]}}, "values": {"volume_Å3_per_atom": 15.2, "density_g_per_cm3": 12.13, "formation_energy_eV_per_atom": -0.979, "band_gap_eV": 0.0, "magnetic_order": "none"}, "notes_on_the_results": {"notes": ["Relaxed PtAl: space group P2_13, 8 atoms in the primitive cell, 15.20 Å³ per atom, 12.13 g/cm³", "Neighbours: Pt has 7 Al (6 at 2.65 and 1 at 2.67 Å) and 6 Pt at 3.06 Å. Al has 7 Pt (6 at 2.65 and 1 at 2.67 Å) and 6 Al at 3.06 Å.", "Formation energy: −0.979 eV per atom, from fcc Pt (space group Fm-3m) and fcc Al (space group Fm-3m).", "Magnetism: no moments. No lower state came from starting with parallel spins.", "Band gap (rVV10): none, so it is a metal. Its electrons could fill whole bands, but these overlap the next by at least 1.18 eV. The density of states at the Fermi level, averaged over about 0.1 eV, is 0.19 per eV per atom."]}, "run_times": {"this_calculation": ["VASP, rVV10 single point, 4 runs (8 atoms): from 27 s (54 k-points, spin-polarised, light settings) to 41 s (250 k-points, spin-polarised, light settings) on 16 vCPUs, summing to 2.2 min.", "The learned potential PET-OMat, finite-difference Hessian to precondition DFT's relaxation (8 atoms): 9 s on 4 vCPUs (AMD EPYC).", "VASP, rVV10 relaxation (8 atoms, 250 k-points, 4 steps): 86 s on 16 vCPUs (AMD EPYC).", "VASP, rVV10 single point with band energies (8 atoms, 432 k-points, bands at 60 k-points): 38 s on 16 vCPUs (Intel Xeon).", "Together these used 69 vCPU-minutes."]}}